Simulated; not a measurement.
{"formula": "FeSi2", "space_group": "Cmce", "property": "point defect", "of": {"defect": "N on Si's site", "site": ["Si", "16g", 0.1282, 0.2265, 0.4506]}, "method": {"name": "HSE06 supercell at one k-point, with the atoms relaxed from where r²SCAN left them after a search in PBEsol, and corrected for its size, with r²SCAN's changes of energy in a larger supercell of 144 atoms", "program": "VASP 6.6.1, with our DFT code for the band gap and the permittivities, and pydefect 0.10.1 for the correction", "known_error": "Twenty donors' levels were 0.13 eV from measured ones on average, but the eight deeper than 0.1 eV were 0.3 off and the worst 1.2; those tests had no larger supercell and no relaxation in the hybrid."}, "notes": ["An element's sites are numbered in the order in which the structure lists them.", "The remaining notes are on the crystal's structure and ground state.", "In an intermetallic compound, boride, carbide or silicide of a transition metal, the gap in r²SCAN can be too wide as well as too narrow."], "caution": "Some of these results are doubtful; see the notes after them.", "values": {}, "structure": {"cell": {"a": 9.815, "b": 7.704, "c": 7.755}, "sites": [["Fe", "8d", 0.2168, 0, 0], ["Fe", "8f", 0, 0.1932, 0.1878], ["Si", "16g", 0.1267, 0.0444, 0.727], ["Si", "16g", 0.1282, 0.2265, 0.4506]], "relaxed_in": "r²SCAN", "starting_structure": "a measured one from the Crystallography Open Database"}, "ground_state": {"method": "r²SCAN", "program": "our DFT code", "energy_above_hull_meV_per_atom": 0, "magnetic_order": "none"}, "notes_on_the_results": {"notes": ["Charges from +1 to −3 were calculated, in a supercell of 72 atoms whose images lie 9.8 Å apart. There, at one mean-value k-point, away from Γ, VASP relaxed 88 defect structures with PBEsol, and then, with r²SCAN, the best at each charge that the defect held. A relaxation stops, often at its first step in the second functional, once it is predicted to gain under 4 meV more in the first or 8 meV in the second, and that gain is counted. One that runs out of steps may have up to 50 meV left. The size correction (after Kumagai and Oba) uses a static permittivity of 38 to 40 by axis. Each of two sites of Si had its own search through the charges. The numbers here are for the site Si2, on which the defect costs least in r²SCAN, to within 0.05 eV, at a charge of 0.", "VASP then relaxed the perfect cell and five of the defect's structures in HSE06, on the same lattice. The perfect cell's atoms moved by up to 0.02 Å, which gained 0.04 eV, and the defect's structures were given the same moves beforehand. The valence-band top is the perfect cell's highest level, moved by r²SCAN's step from its k-point to the true top. The gap of 1.62 eV is HSE06's by our DFT code on r²SCAN's structure, plus the 0.02 eV by which relaxing widened it at the cell's k-point.", "With r²SCAN, VASP also relaxed the states that are stable or nearly so in a larger supercell, of 144 atoms whose images lie 12.5 Å apart, and corrected them likewise. That changed their energies by 0.00 eV at +1, −0.01 eV at 0, −0.03 eV at −1 and −0.08 eV at −3. HSE06 wasn't run in that cell, and its energies at those charges are given the same changes.", "Its levels in HSE06 aren't settled, since not every run finished soundly.", "Counting from the valence-band top, the study from r²SCAN's energies, in HSE06's gap of 1.60 eV on r²SCAN's structure, has (+1/0) at 0.37 eV; (0/−1) at 0.68 eV; (−1/−3) unsettled at 0.98 eV.", "These further numbers aren't settled. A state at a charge of −2 isn't counted, since a carrier is held only weakly or loosely, and a distortion that wasn't calculated might trap it. If it is counted, then by HSE06's own states, at +1, −2 and −3, (+1/−2) lies 0.71 eV above the valence-band top, and (−2/−3) lies 0.31 eV below the conduction-band bottom."]}, "run_times": {"this_property": ["Our DFT code, r²SCAN single point (24 atoms, 36 k-points): 13 s on 4 vCPUs (AMD EPYC).", "Our DFT code, HSE06 single point with band energies (24 atoms, 64 k-points, bands at 4 k-points): 3.9 min on 16 vCPUs (AMD EPYC).", "Our DFT code, r²SCAN single point with band energies (24 atoms, 64 k-points, bands at 4 k-points): 18 s on 4 vCPUs (AMD EPYC).", "Our DFT code, r²SCAN DFPT Γ-point phonons, permittivity and Born charges with their ground state (24 atoms, 72 k-points, further k-points of its own for the field's response): 91 s on 16 vCPUs (AMD EPYC).", "pydefect, finite-size charge corrections, 94 runs: 1 to 4 s each on 4 vCPUs, summing to 3.5 min.", "Its runs, timed or not, include those on the perfect crystal, and the semilocal search for the defect's structures."]}}